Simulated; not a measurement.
{"formula": "Bi2PdZrO6", "space_group": "C2", "property": "point defect", "of": {"defect": "Sn on Bi's site"}, "method": {"name": "DD-RSH-CAM supercell at one k-point, with the atoms held where r²SCAN left them after a search in PBEsol, and corrected for its size", "program": "VASP 6.6.1, with our DFT code for the band gap and the permittivities, and pydefect 0.10.1 for the correction", "known_error": "Seventeen donors' levels were 0.19 eV from measured ones on average, but the six deeper than 0.1 eV were 0.4 off and the worst 1.7."}, "notes": ["Charges from +1 to −1 were calculated, in a supercell of 60 atoms whose images lie 10.0 Å apart. There, at one mean-value k-point, away from Γ, VASP relaxed nine defect structures with PBEsol, and then, with r²SCAN, the best at each charge that the defect held. A relaxation stops, often at its first step in the second functional, once it is predicted to gain under 4 meV more in the first or 8 meV in the second, and that gain is counted. One that runs out of steps may have up to 50 meV left. The size correction (after Kumagai and Oba) uses a static permittivity of 28 to 106 by axis.", "Only the nearest neighbours are listed, so longer bonds may be left out.", "The remaining notes are on the crystal's structure and ground state.", "In our tests on compounds of Rh, Ir, Pd, Pt or Au with oxygen or a halogen, the gap in r²SCAN was typically 30 to 50% narrower than HSE06's, which may itself be too wide."], "caution": "Some of these results are doubtful; see the notes after them.", "structure": {"cell": {"a": 10.788, "b": 5.558, "c": 5.013, "beta": 109.64}, "sites": [["Bi", "4c", 0.2418, 0, 0.7317], ["Pd", "2a", 0, 0.9525, 0], ["Zr", "2b", 0, 0.4407, 0.5], ["O", "4c", 0.0864, 0.6979, 0.3004], ["O", "4c", 0.0894, 0.1953, 0.3003], ["O", "4c", 0.181, 0.3901, 0.813]], "relaxed_in": "r²SCAN", "starting_structure": "a calculated one from the Alexandria database"}, "values": {"host_band_gap_eV": 3.34, "stable_charges": null, "transition_levels": [{"charges": "+1/-1", "above_valence_band_eV": null, "below_conduction_band_eV": null}]}, "ground_state": {"method": "r²SCAN", "program": "our DFT code", "energy_above_hull_meV_per_atom": 109, "magnetic_order": "none"}, "notes_on_the_results": {"notes": ["VASP then ran DD-RSH-CAM on three of the defect's structures and on the perfect cell, with the atoms held. Those are the states that were stable in r²SCAN or might become so, and the hybrid hasn't tested any other charge. The valence-band top is the perfect cell's highest level, moved by r²SCAN's step from its k-point to the true top, and the gap of 3.3 eV is DD-RSH-CAM's by our DFT code. These values leave out spin–orbit coupling, which narrows the ground state's gap by 0.09 eV. DD-RSH-CAM's share of exact exchange falls from 100% at short range to 14% at long range, which is the inverse of the crystal's electronic permittivity, and is half way between at 0.3 Å. Where a band edge is made of d levels whose shell isn't full, DD-RSH-CAM's gap can be far too wide: by 1 to 3 eV in the monoxides from MnO to NiO (Liu et al., 2020, J. Phys.: Condens. Matter 32, 015502). In our tests it is 0.7 eV too wide in TiO₂, whose shell is empty, and in LiCoO₂, whose cobalt has no moment, it is 6.5 eV where HSE06 gives 4.2.", "The study in r²SCAN has these doubts. At a charge of −1, but for the move of the conduction-band bottom to HSE06's, electrons are bound hardly more deeply than in the perfect crystal, if at all, and may lie on the host. So that charge isn't counted. Whether a charge more negative than +1 is stable isn't known, since that turns on an energy that this method can't give. The hybrid ran only on its structures, so a level beside a charge of −1 isn't settled here either.", "As the Fermi level rises through the gap, the defect's charge seems to go from +1 to −1. (+1/−1) isn't settled, and came out 1.97 eV above the valence-band top and 1.37 eV below the conduction-band bottom. It takes more than one electron at once (negative U), and there the charge 0 lies 0.18 eV higher.", "Counting from the valence-band top, the study from r²SCAN's energies, in HSE06's gap of 2.6 eV, has (+1/−1) at 1.57 eV. That puts (+1/−1) 1.05 eV below HSE06's conduction-band bottom. Not all of that study's levels are settled.", "At a charge of −1, it has 4 O at 2.20 to 2.60 Å, where Bi had 5 O at 2.21 to 2.53 Å (of which 1 O is now 2.80 Å away). At a charge of +1, it has 6 O at 2.04 to 2.36 Å, where Bi had 5 O at 2.21 to 2.53 Å."]}, "run_times": {"this_property": ["Our DFT code, r²SCAN DFPT permittivity and Born charges with their ground state (10 atoms, 120 k-points, further k-points of its own for the field's response): 44 s on 16 vCPUs (Intel Xeon).", "Our DFT code, RPA@r²SCAN dielectric matrix at one q-point with its ground state (10 atoms, 6 k-points, 1,271 empty bands, 150 eV screening cutoff): 21 s on 16 vCPUs (Intel Xeon).", "Our DFT code, DD-RSH-CAM single point (10 atoms, 135 k-points): 1.9 min on 16 vCPUs (Intel Xeon).", "Our DFT code, DD-RSH-CAM's screened stand-in single point with band energies (10 atoms, 135 k-points, bands at 6 k-points): 2.5 min on 16 vCPUs (Intel Xeon).", "Our DFT code, r²SCAN single point (10 atoms, 72 k-points): 8 s on 4 vCPUs (Intel Xeon).", "Our DFT code, HSE06 single point with band energies (10 atoms, 135 k-points, bands at 6 k-points): 1.9 min on 16 vCPUs (AMD EPYC).", "Our DFT code, r²SCAN single point with band energies (10 atoms, 135 k-points, bands at 4 k-points): 17 s on 4 vCPUs (Intel Xeon).", "Our DFT code, r²SCAN DFPT Γ-point phonons, permittivity and Born charges with their ground state (10 atoms, 120 k-points, further k-points of its own for the field's response): 79 s on 16 vCPUs (AMD EPYC).", "Our DFT code, r²SCAN DFPT Γ-point phonons with their ground state (10 atoms, 480 k-points): 2.1 min on 16 vCPUs (Intel Xeon).", "pydefect, finite-size charge corrections, 10 runs: 2 to 3 s each on 4 vCPUs (AMD EPYC), summing to 25 s.", "Its runs, timed or not, include those on the perfect crystal, and the semilocal search for the defect's structures."]}}